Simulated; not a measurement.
{"formula": "Ce3Ru2In3", "space_group": "C2/m", "property": "a calculation that gave no result", "of": {"calculation": "magnetocrystalline anisotropy", "settings": {"functional": "r2SCAN", "self-consistent": false}}, "method": {"name": "magnetocrystalline anisotropy, for the crystal as relaxed in r²SCAN", "program": "dft"}, "notes": ["The remaining notes are on the crystal's structure and ground state.", "r²SCAN leaves the 4f electron of trivalent Ce at the Fermi level, which can make an insulator a metal. A partly filled 4f shell has several states in r²SCAN, and a calculation can end in one that is up to 0.1 eV per atom above the lowest.", "r²SCAN can give a metal moments that are too large, or that the real one lacks, and can choose the wrong order."], "caution": "The crystal's structure or ground state is in some doubt; see the notes after the results.", "structure": {"cell": {"a": 16.544, "b": 4.868, "c": 4.923, "beta": 95.93}, "sites": [["Ce", "2a", 0, 0, 0], ["Ce", "4i", 0.1733, 0, 0.5638], ["Ru", "4i", 0.2098, 0, 0.138], ["In", "2d", 0, 0.5, 0.5], ["In", "4i", 0.3668, 0, 0.9695]], "relaxed_in": "r²SCAN", "starting_structure": "a calculated one from the Materials Project"}, "ground_state": {"method": "r²SCAN", "program": "dft", "energy_above_hull_meV_per_atom": 1, "magnetic_order": "ferromagnetic", "kind_of_order_is_decided_in_this_method": false}, "notes_on_the_results": {"notes": ["The anisotropy is not settled, since the spins' response to spin–orbit coupling could not be solved.", "The remaining notes are on the crystal's structure and ground state.", "The magnetic order is undecided, since the lowest states are too close to rank with confidence."]}, "run_times": {"this_calculation": ["r²SCAN single point with force-theorem magnetic anisotropy, stopped by an error (8 atoms, 192 k-points, spin-polarised): 3.1 min on 16 vCPUs (AMD EPYC)."]}}